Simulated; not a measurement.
{"formula": "CrPSe3", "space_group": "P2_1/m", "property": "effective masses", "method": {"name": "r²SCAN+rVV10 without spin–orbit coupling or phonons, as the bare bands' conductivity masses, averaged over each edge's carriers at 300 K", "program": "The DFT code and BoltzTraP2 26.3.1", "known_error": "We have no test on magnets, whose masses depend strongly on the functional."}, "notes": ["The layers lie in the ab plane.", "A carrier's mass is the harmonic mean over directions.", "The distance to the next band is the least at one k-point, among the states within 0.1 eV of the edge.", "A density-of-states mass is that of one band with both spins which would hold as many carriers.", "The moments are held in their order, which a real crystal may have lost at 300 K. Another order, even of nearly the same energy, can halve or double a heavy mass.", "Coordinates of k are in the reciprocal axes of the conventional cell.", "The remaining notes are on the crystal's structure and ground state.", "Without a U, the gap in r²SCAN+rVV10 of a compound with moments on an open d shell can be several times too narrow.", "r²SCAN+rVV10 can choose the wrong magnetic order, or give one to a crystal that really has none."], "caution": "Some of these results are doubtful; see the notes after them.", "structure": {"cell": {"a": 6.174, "b": 11.258, "c": 6.991, "beta": 112.96}, "sites": [["Cr", "4f", 0.2444, 0.0841, 0.4721], ["P", "2e", 0.6266, 0.25, 0.2246], ["P", "2e", 0.7849, 0.25, 0.5721], ["Se", "2e", 0.0032, 0.25, 0.2186], ["Se", "2e", 0.4976, 0.25, 0.6914], ["Se", "4f", 0.0199, 0.0936, 0.7123], ["Se", "4f", 0.4761, 0.0445, 0.2539]], "relaxed_in": "r²SCAN+rVV10", "starting_structure": "a calculated one from the Materials Project"}, "values": {"electron_mass_mₑ": 1.1, "electron_masses_by_direction_mₑ": {"at 6° from a": 0.63, "at 6° from the normal to the ab plane": 1.6, "along b": 2.2}, "electron_mass_within_layers_mₑ": 0.98, "electron_density_of_states_mass_mₑ": 0.79, "effective_density_of_conduction_states_at_300_K_per_cm3": 1.7e+19, "conduction_bottom_at": "zone-boundary point k = (0.5, 0, −0.5)", "distance_to_the_next_conduction_band_of_its_spin_eV": 0.01, "distance_to_the_conduction_bottom_of_the_other_spin_eV": 0.37, "hole_mass_mₑ": 1.5, "hole_masses_by_direction_mₑ": {"along b": 0.65, "at 22° from the normal to the bc plane": 3.1, "at 22° from c": 10}, "hole_mass_within_layers_mₑ": 1.1, "hole_density_of_states_mass_mₑ": 2.1, "effective_density_of_valence_states_at_300_K_per_cm3": 7.6e+19, "valence_top_at": "near k = (0.25, 0, 0.16)", "distance_to_the_next_valence_band_of_its_spin_eV": 0.24, "distance_to_the_valence_top_of_the_other_spin_eV": 0.25}, "ground_state": {"method": "r²SCAN+rVV10", "program": "dft", "energy_above_hull_meV_per_atom": 26, "magnetic_order": "ferromagnetic", "kind_of_order_is_decided_in_this_method": false}, "notes_on_the_results": {"notes": ["The gap of these bands, 0.42 eV, is well under HSE06's, 0.92, but HSE06 can overstate the gaps of such compounds, so either may be the nearer.", "The real crystal may be a metal, without these band edges.", "The remaining notes are on the crystal's structure and ground state.", "The crystal's relaxation began in space group C2/m with 10 atoms in the primitive cell, and didn't keep that symmetry.", "The magnetic order is undecided, since an order that lay near or below parallel spins in rougher runs has no final run on this structure.", "The gap depends on the magnetic order: on the k-points of the final runs in r²SCAN+rVV10, an order with opposed spins at +18.7 meV per Cr has a gap about 0.5 eV wider than the given order's."]}, "run_times": {"this_property": ["r²SCAN+rVV10 single point with band energies, 7 runs (20 atoms, 90 k-points, spin-polarised): from 22 s (bands at 1 k-point) to 88 s (bands at 320 k-points) on 16 vCPUs (AMD EPYC), summing to 7.7 min.", "BoltzTraP2, band interpolation and Boltzmann transport (20 atoms, 9 bands, 674 irreducible k-points): 27 s on 4 vCPUs (AMD EPYC).", "Together these used 2.1 vCPU-hours."]}}